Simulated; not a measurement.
{"formula": "Hf3RhGe3", "space_group": "C2/m", "property": "orbital make-up of the electronic states", "method": {"name": "r²SCAN, with Löwdin's projections of the states", "program": "our DFT code", "known_error": "In our tests on 61 crystals, our DFT code and VASP agreed within 0.05 eV on a centre and 1 point on a share nine times in ten, but another choice of orbitals often changes a share by 10 to 60% of itself, and typically moves a centre by 0.1 eV, or by 0.3 for an early metal's d and 0.7 for a metal's p."}, "notes": ["Our DFT code projects the states on free atoms' orbitals, made orthogonal by Löwdin's method, and our own script averages over energy, so counts and shares are approximate.", "A shell's centre is the mean energy of the middle 80% of its filled states, over all its element's atoms, and its marks are the means around their 10% and 90% points. Its count includes its share of the bonds, so a formally empty shell has one too.", "Energies are from the Fermi level, and states are counted down to −12 eV, or −17 for Hf 5d, Ge 4s and Ge 4p. A shell may have gaps between its marks, so its centre is a mean and needn't be a level. Weight in a distant band can pull a mark far out, and the centre too.", "Densities of states are of both spins, and are converged to about 5%, except beside narrow peaks and in dips. Those at the Fermi level are averaged over about 0.1 eV, so beside a steep edge they take in its tail.", "The rest of the states lies in shells that aren't named, such as most elements' outer s, or in no orbital, as between the atoms. Most metals' empty p shells aren't projected on, so their neighbours' counts and shares take in part of that weight.", "These states are calculated without spin–orbit coupling, which would split Hf 5d."], "values": {"filled_shells": {"Hf 5d": {"electrons_per_atom": 3.1, "centre_eV": -2.63, "lower_mark_eV": -7.3, "upper_mark_eV": -0.5}, "Rh 4d": {"electrons_per_atom": 8.4, "centre_eV": -3.24, "lower_mark_eV": -5.3, "upper_mark_eV": -1.2}, "Ge 4s": {"electrons_per_atom": 1.3, "centre_eV": -9.78, "lower_mark_eV": -11.8, "upper_mark_eV": -5.5}, "Ge 4p": {"electrons_per_atom": 2.9, "centre_eV": -3.96, "lower_mark_eV": -7.2, "upper_mark_eV": -1.5}}, "states_at_the_fermi_level_per_eV_per_atom": 0.39, "mean_states_per_eV_per_atom_in_ranges_from_the_fermi_level": {"−1.5 to 0 eV": 0.49, "−0.3 to 0 eV": 0.47, "0 to 0.3 eV": 0.42, "0 to 1.5 eV": 0.44}, "shares_at_the_fermi_level_percent": {"Hf 5d": 62, "Rh 4d": 17, "Ge 4p": 14, "Ge 4s": 1, "the rest": 5}, "states_at_the_fermi_level_per_eV_per_atom_of_its_element": {"Hf 5d": 0.57, "Rh 4d": 0.48, "Ge 4s": 0.008, "Ge 4p": 0.13}}, "structure": {"cell": {"a": 10.088, "b": 3.964, "c": 13.05, "beta": 109.72}, "sites": [["Hf", "4i", 0.0163, 0, 0.3744], ["Hf", "4i", 0.1039, 0, 0.9208], ["Hf", "4i", 0.2374, 0, 0.2266], ["Rh", "4i", 0.2667, 0, 0.6031], ["Ge", "4i", 0.3722, 0, 0.454], ["Ge", "4i", 0.3758, 0, 0.9258], ["Ge", "4i", 0.4831, 0, 0.768]], "relaxed_in": "r²SCAN", "starting_structure": "a calculated one from the Alexandria database"}, "ground_state": {"method": "r²SCAN", "program": "our DFT code", "energy_above_hull_meV_per_atom": 34, "magnetic_order": "none"}, "notes_on_the_results": {"notes": ["Within 1.5 eV of the Fermi level the density of states, per eV and atom and averaged over about 0.1 eV, is highest (0.77) at the lower end of that range. Within 1.5 eV of the Fermi level it is lowest (0.35) at +0.65 eV."]}, "run_times": {"this_property": ["Our DFT code, r²SCAN single point with density of states (14 atoms, 10×10×10 k-mesh, 18×18×18 k-mesh for the density of states): 12 min on 16 vCPUs (Intel Xeon)."]}}